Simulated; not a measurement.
{"formula": "RbHgGaF6", "space_group": "P312", "property": "refractive index and optical absorption", "method": {"name": "r²SCAN by independent particles, moved to HSE06's gap, without excitons, local fields, phonons or spin–orbit coupling", "program": "dft", "known_error": "In our tests on 54 crystals with direct gaps over 1.2 eV, it missed the refractive index measured below the gap by 3% on average, while Abbe numbers were about a quarter too high, and absorption near the edge was often only half the measured."}, "notes": ["If p, d or f levels of Hg form a band edge, spin–orbit coupling mixes them, which can brighten a weak or forbidden transition, though not one that parity forbids, and can shrink the spread between polarisations.", "The onsets rest on HSE06's gap, which is too narrow in such halides, and leave out excitons, which lower a real edge and so take back part of that error. In our tests on five, that gap lay from 1.5 eV under the measured edge of absorption to 0.3 above it.", "The remaining notes are on the crystal's structure and ground state.", "The gap of a halide in r²SCAN is typically 25 to 35% too narrow, by our tests.", "With spin–orbit coupling a gap in r²SCAN is usually too narrow, so it needn't be nearer the real one than the gap without."], "caution": "Some of these results are doubtful; see the notes after them.", "structure": {"cell": {"a": 5.711, "c": 5.807}, "sites": [["Rb", "1a", 0, 0, 0], ["Hg", "1d", "1/3", "2/3", 0.5], ["Ga", "1f", "2/3", "1/3", 0.5], ["F", "6l", 0.4016, 0.0524, 0.687]], "relaxed_in": "r²SCAN", "starting_structure": "a calculated one from the Alexandria database"}, "values": {"refractive_index_at_long_wavelengths": 1.45, "electronic_permittivity": 2.11, "refractive_index_at_589_nm": 1.46, "refractive_index_at_589_nm_by_polarisation": {"across c": 1.47, "along c": 1.44}, "birefringence_at_long_wavelengths": 0.032, "birefringence_at_589_nm": 0.034, "abbe_number": 60, "onset_of_direct_absorption_at_1_per_μm_eV": 6.22, "onset_above_band_gap_eV": 1.04, "onset_of_direct_absorption_at_10_per_μm_eV": 6.67, "direct_absorption_at_589_nm_per_μm": 0, "efficiency_of_an_ideal_solar_cell_0.5_μm_thick_by_direct_absorption_percent": 0.0}, "ground_state": {"method": "r²SCAN", "program": "dft", "energy_above_hull_meV_per_atom": 29, "magnetic_order": "none"}, "notes_on_the_results": {"notes": ["Every transition is moved up by 1.40 eV, which makes the least direct gap 5.19 eV, as in HSE06. That is also its band gap, to within 0.02 eV.", "The transition across r²SCAN's least direct gap, at Γ, is weak: its Kane energy 2|p|²/m is 0.07 eV, as a mean over polarisations (0.10 across c and 0.00 along c). That is summed over the 2 transitions within about 0.03 eV of the lowest. The first transition at that point whose mean Kane energy is 1 eV or more lies 1.19 eV higher.", "Direct absorption that is under 1 per μm, but can still matter in a thick piece, begins at the least direct gap of 5.19 eV.", "Some polarisation reaches 1 per μm at 5.58 eV, and at 6.40 eV all of them do, a spread of 0.82 eV. By axis, it is first reached at 5.58 eV across c and 6.40 eV along c. In between, the strongest absorption falls back to 1.3 per μm, at 6.02 eV.", "Up to 12 eV, the mean ε₂, smoothed by 0.1 eV, has peaks of 1.5 at 7.3 eV, 0.63 at 9.7 eV and 0.96 at 11.0 eV.", "Spin–orbit coupling, which is left out, narrows the least direct gap by 0.16 eV, and may move the onsets by as much."]}, "run_times": {"this_property": ["HSE06 single point with band energies (9 atoms, 4×4×4 k-mesh, bands at 2 k-points): 22 s on 16 vCPUs (Intel Xeon).", "r²SCAN single point with independent-particle optics (9 atoms, 5×5×5 k-mesh, 75 bands, k·p interpolation between the k-points): 35 s on 4 vCPUs (Intel Xeon).", "r²SCAN single point with independent-particle optics (9 atoms, 5×5×5 k-mesh, 1 k-point for the optics, 19 empty bands): 14 s on 4 vCPUs (Intel Xeon).", "Together these used 9.1 vCPU-minutes."]}}